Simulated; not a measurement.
{"what": "The passage of one Ti atom through monolayer 1H-TaS₂ with one Ta vacancy.", "series": ["Metals through monolayer 1H-TaS₂ with one Ta vacancy (the metal changes)", "Ti through openings in monolayer 1H-TaS₂ (the opening changes)", "Ti through sheets with one metal vacancy (the sheet changes)"], "method": "Plane-wave PAW DFT in our DFT code, with a smooth cutoff about 360 eV, Gaussian smearing of 0.1 eV, a dipole correction and a search for lower electronic states at each minimum and top. Structures, and every value that names no other method, are from rev-vdW-DF2 on a shifted 2×2 k-mesh, at its own lattice constant. The values of r²SCAN+rVV10, RPBE are single points at those structures, and not their own minima or saddles. RPBE has no dispersion. In our tests r²SCAN+rVV10 made cells of this sheet magnetic with no guest, which is probably false and makes that method's values noisy. Each value under energies includes the change that rev-vdW-DF2 gave on a shifted 4×4 k-mesh. The periodic cell is neutral, with one guest, and the sheet free-standing, with no substrate, metal film or field. Energies are static, with no zero-point or thermal terms, and with collinear spin and no spin–orbit coupling.", "search": "The learned potential PET-MAD-S 1.6 proposed the structures: it dropped the atom on up to ten spots of each face (or of one, where they're alike) and put it at 16 random places in the sheet, all within 2.5 Å of the defect's middle. The minima and tops given here were then relaxed in rev-vdW-DF2, with every atom free and the cell fixed, the tops by a climbing elastic band. The atom was also dropped into the widest channel in rev-vdW-DF2 itself. The path is the lowest over all those hops, which may be joined through copies by symmetry. Hops that looked far lower than the highest weren't climbed. No path was tried on which the atom stays behind in place of one of the sheet's, so a lower route may exist.", "lab_check": "The barriers are unchecked, as we found no measured one for a metal's passage through a known opening. Against related measurements, mostly on supported sheets or bulk crystals, r²SCAN+rVV10 missed two of our marks. Taking a top under the free atom's energy plus 0.3 eV as passable, it gave 4 of 5 reported outcomes (3 of them inferred with DFT's help), but not the only one that was blocked, Au at bilayer silica. For K on graphene it gave a binding 46% (0.46 eV) stronger, and a height just over 7% lower, than those on graphite, against marks of 25% and 7%. It met our marks on 6 bond lengths in graphene's holes (1.2% off on average; 4 are EXAFS fits of N-doped carbon powders) and on adatoms' sites and magnetism (5 of 6 right, but not Co's site).", "known_errors": "The search can miss a lower path or minimum. A second one, with other random starts and twice the effort, moved 5 of 58 random cases' barriers by over 0.1 eV: one down by 0.4 eV (53%), and four up by 8 to 14%. Another learned potential led DFT to a barrier over 0.1 eV lower in 2 of 27 (by 4 to 5%), and to such a deeper minimum in 1 of 28 (by 7% of its binding). Cells about twice as large moved 10 barriers by 0.05 eV on average (1.5% of their mean, but 45% of the smallest), and their binding energies by up to 7%, though the cases that depend most on the k-mesh weren't among them. In 4 cases VASP, on the same structures, differed by up to 0.02 eV in the barrier (at most 8%) and up to 0.13 eV in the binding energy (29% of that one).", "definitions": "A minimum counts if the guest has pulled none of the sheet's atoms from its place and lies within 3.3 Å of the defect's axis, or else only where no other was found. A landing is the lowest such one that an atom dropped from that side relaxed into, which can lie within the sheet, or at which the proposed paths stopped at over 2.1 Å from the middle on that side, if the way from there has the same top. A barrier is the path's top over that landing, so it leaves out the energy to get away again afterwards. The binding energy is the free atom's and the empty sheet's, less that of the deepest minimum that counts, which needn't lie on the path. A height is over the sheet's middle plane, as that lies about the atom. The solid metal is hcp Ti.", "empty_sheet": {"cell": "S32Ta15", "unstrained_lattice_constant_A": 3.325, "faces_are_alike": true, "widest_straight_channel_radius_to_the_nuclei_A": 1.86, "cell_moment_muB": {"rev-vdW-DF2": 0.0, "r²SCAN+rVV10": 0.96, "RPBE": 0.0}, "work_function_of_the_upper_face_eV": 5.86, "about": "This is the lowest form that was found from starts near the plain cut. One whose atoms have hopped to other sites could be lower.", "largest_move_as_the_opening_relaxed_A": 0.86}, "free_atom_moment_muB": {"rev-vdW-DF2": 3.47, "r²SCAN+rVV10": 4.0, "RPBE": 3.67}, "outcome": "From above the atom relaxes as far as it does from below, so no barrier was found on the way in. What holds it back is the depth of its minimum. Another drop stopped further out, at a height of 2.4 Å and 3.9 eV higher in rev-vdW-DF2, and the hop in from there wasn't climbed. In rev-vdW-DF2 the opening holds the atom 4.6 eV more tightly than the perfect sheet does, so getting away costs more than passing.", "energies": {"barrier_from_above_eV": {"rev-vdW-DF2": 0.0}, "binding_energy_eV": {"rev-vdW-DF2": 11.14, "r²SCAN+rVV10": 11.08, "RPBE": 10.43}, "deepest_minimum_over_the_solid_metal_eV": {"rev-vdW-DF2": -5.76}, "deepest_minimum_over_an_adatom_on_the_perfect_sheet_eV": {"rev-vdW-DF2": -4.56, "r²SCAN+rVV10": -5.3, "RPBE": -4.64}}, "agreement": {"binding_energy": "The 3 functionals span 0.71 eV (6% of rev-vdW-DF2's value), and agree on the sign."}, "landing_from_above": {"height_A": -0.0, "nearest_neighbours_A": {"S": [2.45, 2.45, 2.45, 2.45, 2.45, 2.45], "Ta": [3.38, 3.38, 3.38, 3.38, 3.38, 3.38]}, "guest_hirshfeld_moment_muB": 0.0, "guest_bader_charge_e": 1.64, "sheet_bonds_opened": ["S–S from 2.12 to 3.06 Å", "S–S from 2.13 to 3.06 Å"], "largest_move_of_a_sheet_atom_A": 0.82, "cell_moment_muB": {"rev-vdW-DF2": 0.0, "r²SCAN+rVV10": 0.99, "RPBE": 0.0}, "work_function_of_the_upper_face_eV": 6.12}, "structures": {"about": "Cartesian positions in Å, from rev-vdW-DF2, of the guest and of 24 of the sheet's atoms about its way.", "cell": [[13.302, 0.0, 0.0], [-6.651, 11.52, 0.0], [0.0, 0.0, 17.0]], "empty": ["S 1.64 -0.95 1.35", "S 1.39 -0.86 -0.76", "Ta -1.85 3.03 -0.14", "S -0.05 1.65 0.78", "S 0.00 1.89 -1.33", "S -1.63 4.79 1.53", "Ta 1.71 -3.12 0.14", "S 3.33 -3.81 -1.53", "Ta 3.54 0.04 0.10", "S 4.96 -0.98 -1.55", "Ta 1.81 3.04 -0.10", "S 3.31 1.97 1.58", "S 3.36 1.88 -1.58", "S 1.63 4.79 1.55", "S -4.95 -0.94 1.52", "S -3.30 -3.82 -1.52", "Ta -3.27 -0.07 -0.10", "S -1.78 -1.04 1.64", "S -1.80 -1.02 -1.65", "S -3.28 1.90 1.48", "S -3.36 1.91 -1.67", "Ta -1.69 -2.81 0.10", "S -0.03 -3.86 1.66", "S 0.01 -3.79 -1.48"], "landing_from_above": ["Ti 0.00 0.00 0.00", "S 1.66 -0.96 1.53", "S 1.66 -0.96 -1.53", "Ta -1.67 2.94 0.00", "S 0.00 1.92 1.53", "S 0.00 1.92 -1.53", "S -1.66 4.81 1.59", "Ta 1.72 -2.92 0.00", "S 3.34 -3.84 -1.58", "Ta 3.38 -0.03 0.00", "S 4.99 -0.98 -1.58", "Ta 1.67 2.94 0.00", "S 3.31 1.91 1.54", "S 3.31 1.91 -1.54", "S 1.65 4.82 1.58", "S -4.99 -0.97 1.59", "S -3.35 -3.84 -1.58", "Ta -3.38 -0.02 0.00", "S -1.66 -0.96 1.53", "S -1.66 -0.96 -1.53", "S -3.31 1.91 1.54", "S -3.31 1.91 -1.54", "Ta -1.71 -2.91 0.00", "S 0.00 -3.82 1.54", "S 0.00 -3.82 -1.54"]}, "run_times": ["relaxation with rev-vdW-DF2 in our DFT code (3 atoms): 9 s on 8 vCPUs (AMD EPYC).", "starting structures, relaxed by the learned potential PET-MAD-S 1.6 (47 atoms): 48 s on 4 vCPUs (AMD EPYC).", "rev-vdW-DF2 relaxations in our DFT code, with searches for lower electronic states, 25 runs (47 to 48 atoms): 83 to 572 s each on 16 vCPUs (AMD EPYC).", "a search for resting places and paths, by the learned potential PET-MAD-S 1.6 (48 atoms): 105 s on 8 vCPUs (AMD EPYC).", "single points in our DFT code, with searches for lower electronic states, by rev-vdW-DF2, r²SCAN+rVV10, RPBE, 3 runs (1 to 48 atoms): 110 to 1,303 s each on 16 vCPUs (AMD EPYC).", "rev-vdW-DF2 single points of the free atom in our DFT code, from 2 starts of its spin, with searches for lower electronic states (1 atoms): 129 s on 8 vCPUs (Intel Xeon).", "r²SCAN+rVV10 single points of the free atom in our DFT code, from 2 starts of its spin, with searches for lower electronic states (1 atoms): 223 s on 8 vCPUs (Intel Xeon).", "RPBE single points of the free atom in our DFT code, from 2 starts of its spin, with searches for lower electronic states (1 atoms): 143 s on 8 vCPUs (Intel Xeon).", "rev-vdW-DF2 relaxation of the solid metal in our DFT code (2 atoms): 12 s on 8 vCPUs (AMD EPYC)."]}